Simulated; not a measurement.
{"material": "Rh on ZnO(0001)", "family": "contacts to zinc oxide and gallium oxide", "design": {"semiconductor": "ZnO", "face": "(0001)", "contact": "Rh"}, "name": "Rh on ZnO(0001)", "semiconductor": "ZnO", "semiconductor_face": "(0001)", "contact": "Rh", "contact_structure": "fcc", "contact_space_group": "Fm-3m", "spin": "none, so any magnetic order is left out", "terminating_element": null, "segregated_element": null, "method": "Periodic cells of alternating semiconductor and contact, each with two interfaces and its own orientation of the contact, which takes the strain. The learned potential PET-MAD chose each cell's endings and arrangement. Our DFT code then relaxed all but the semiconductor's middle in r²SCAN (PAW, 480 eV). A barrier joins r²SCAN's Fermi level to the bulk's HSE06 band edges through the electrostatic potential in that middle, with spin–orbit coupling in the valence edge. It is the named face's, and the interface energy is the mean of that face's and the opposite one's. The interface energy is against the bulk semiconductor and the strained contact, whose strain energy is the learned potential's, at the chemical potentials given, which are in the middle of any range that is left free, and against the pure element for any added atoms. That with no reservoir has each cell at the potentials that favour it least, of those that the two crystals allow. A relaxation has settled once its forces are under 0.12 eV/Å and the next step promises under 0.03 eV, or once they are under 0.35 eV/Å and two steps have gained under 0.03 eV.", "check_against_measurements": {"summary": "This method failed its comparison with measurements on such contacts. Against published electron barriers of 28 contacts on ZnO and β-Ga₂O₃, it was 0.57 eV off (root mean square), and 0.28 eV too low on average. The difference between two contacts was 0.75 eV off, which is worse than the 0.25 eV of predicting none, as it makes barriers vary with the metal far more than measured ones do. Compounds and interface energies are unchecked. That comparison came before the search was made to favour stoichiometric faces, and a rerun of most of its cases was still worse than predicting none. The calculated gaps of ZnO and β-Ga₂O₃ are only 2.50 and 4.19 eV, against a measured 3.35 (as quoted in Allen's thesis, University of Canterbury, 2008) and 4.88 (as quoted by Mock et al., Physical Review B 96, 245205, 2017), so hole barriers are probably too low. So these values are this method's, and aren't known to be a real contact's.", "properties": {}}, "notes": ["on this polar face the barrier is rough, as the potential's slope in the semiconductor's middle is followed in a straight line to the face", "every interface is clean and at 0 K; the search lets the outer 3 to 4 Å of each crystal mix, which for a reactive metal can take up most or all of the contact, as that may be only 11 Å thick", "the search is short and can miss the lowest arrangement, and the barriers have no image lowering or band bending", "the k-mesh is shifted to leave out the zone's centre, so states at a band's very edge aren't sampled; a negative barrier means that the Fermi level lies in the band, and its size is rough", "VASP supplied the band edges' small steps from the k-mesh to the true extrema, and the spin–orbit shift", "in choosing the cells, any more or less O than a stoichiometric face has was priced at whichever end of the semiconductor's range of chemical potentials favours it least", "the search could add or remove outer atoms, so the element that meets the contact needn't be the one that usually ends this face"], "caution": "Some of these results are doubtful; see the notes after them.", "electron_barrier_eV": 0.73, "hole_barrier_eV": 1.77, "hse06_band_gap_eV": 2.5, "interface_energy_J_per_m2": 2.0, "interface_energy_with_no_reservoir_J_per_m2": 2.0, "values_are": "means over the cells", "cells_without_a_result": 0, "barrier_standard_error_eV": 0.21, "barrier_standard_error_is": "from these cells' scatter", "chemical_potentials_against_the_elements_eV": {"Zn": -1.64, "O": -1.64, "Rh": 0.0}, "cells": [{"contact_face": "(100)", "contact_strains_percent": [4.4, 0.4], "area_angstrom2": 45.4, "formula": "O45Rh42Zn45", "electron_barrier_eV": 1.02, "hole_barrier_eV": 1.48, "interface_energy_J_per_m2": 1.99, "rough_electron_barrier_at_the_opposite_face_eV": 0.03, "k_mesh": [6, 4, 1], "largest_force_eV_per_angstrom": 0.076, "relaxation_settled": true, "thickest_mixed_layer_angstrom": 0.0, "contact_atoms": 42, "contact_atoms_over_3.6_angstrom_from_the_semiconductors": 30, "structure_from_the_learned_potential": {"lattice_angstrom": [[0.0, 5.61, 0.0], [-8.097, -2.805, 0.0], [2.407, 3.254, 36.774]], "species": ["Rh", "Rh", "Rh", "Rh", "Rh", "Rh", "Rh", "Rh", "Rh", "Rh", "Rh", "Rh", "O", "O", "O", "O", "O", "Zn", "Zn", "Zn", "Zn", "Zn", "O", "O", "O", "O", "O", "Zn", "Zn", "Zn", "Zn", "Zn", "O", "O", "O", "O", "O", "Zn", "Zn", "Zn", "Zn", "Zn", "O", "O", "O", "O", "O", "Zn", "Zn", "Zn", "Zn", "Zn", "O", "O", "O", "O", "O", "Zn", "Zn", "Zn", "Zn", "Zn", "O", "O", "O", "O", "O", "Zn", "Zn", "Zn", "Zn", "Zn", "O", "O", "O", "O", "O", "Zn", "Zn", "Zn", "Zn", "Zn", "O", "O", "O", "O", "O", "Zn", "Zn", "Zn", "Zn", "Zn", "O", "O", "O", "O", "O", "Zn", "Zn", "Zn", "Zn", "Zn", "Rh", "Rh", "Rh", "Rh", "Rh", "Rh", "Rh", "Rh", "Rh", "Rh", "Rh", "Rh", "Rh", "Rh", "Rh", "Rh", "Rh", "Rh", "Rh", "Rh", "Rh", "Rh", "Rh", "Rh", "Rh", "Rh", "Rh", "Rh", "Rh", "Rh"], "cartesian_positions_angstrom": [[-0.237, 1.5, -14.538], [-2.953, 1.498, -14.537], [-0.233, 4.225, -14.527], [-2.956, 4.225, -14.526], [-5.637, 1.451, -14.498], [-5.648, -1.355, -14.498], [-1.595, 0.064, -12.831], [-7.045, 2.857, -12.727], [-4.241, 0.054, -12.723], [-1.596, 2.858, -12.706], [-6.954, 0.048, -12.688], [-4.334, 2.851, -12.686], [-8.022, 2.798, -10.778], [-3.313, -0.008, -10.764], [-4.794, 2.796, -10.663], [-6.533, -0.011, -10.66], [-1.613, 2.797, -10.659], [-1.619, 4.7, -10.204], [-6.424, 1.851, -10.105], [-3.206, 1.819, -10.092], [-4.907, -0.956, -10.098], [-0.024, 1.816, -10.091], [-1.618, 4.692, -8.222], [-6.471, 1.872, -8.145], [-4.864, -0.934, -8.139], [-3.23, 1.866, -8.133], [-0.006, 1.865, -8.133], [-1.619, 2.832, -7.52], [-0.007, 5.599, -7.509], [-3.231, -0.01, -7.509], [-4.852, 2.802, -7.496], [-6.485, -0.0, -7.496], [-6.479, 0.002, -5.532], [-3.236, -0.001, -5.543], [-4.857, 2.806, -5.531], [-0.003, -0.001, -5.544], [-1.619, 2.813, -5.55], [-0.005, 1.87, -4.902], [-4.857, -0.933, -4.899], [-6.479, 1.872, -4.898], [-1.62, 4.675, -4.896], [-3.234, 1.87, -4.902], [0.0, 1.87, -2.929], [-4.858, -0.935, -2.929], [-6.478, 1.87, -2.929], [-1.619, 4.675, -2.929], [-3.239, 1.87, -2.929], [-6.478, 0.0, -2.296], [-3.239, 0.0, -2.296], [-4.858, 2.805, -2.296], [0.0, 0.0, -2.296], [-1.619, 2.805, -2.296], [-6.478, 0.0, -0.316], [-3.239, 0.0, -0.316], [-4.858, 2.805, -0.316], [0.0, 0.0, -0.316], [-1.619, 2.805, -0.316], [0.0, 1.87, 0.316], [-4.858, -0.935, 0.316], [-6.478, 1.87, 0.316], [-1.619, 4.675, 0.316], [-3.239, 1.87, 0.316], [0.0, 1.87, 2.296], [-4.858, -0.935, 2.296], [-6.478, 1.87, 2.296], [-1.619, 4.675, 2.296], [-3.239, 1.87, 2.296], [-6.478, 0.0, 2.929], [-3.239, 0.0, 2.929], [-4.858, 2.805, 2.929], [0.0, 0.0, 2.929], [-1.619, 2.805, 2.929], [-6.477, -0.002, 4.908], [-3.239, -0.004, 4.909], [-4.86, 2.806, 4.907], [-0.001, -0.002, 4.908], [-1.618, 2.806, 4.907], [-0.001, 1.868, 5.53], [-4.86, -0.937, 5.539], [-6.478, 1.867, 5.53], [-1.619, 4.672, 5.539], [-3.239, 1.868, 5.522], [-3.239, 1.867, 7.5], [-6.472, 1.866, 7.51], [-0.005, 1.866, 7.509], [-4.862, -0.939, 7.523], [-1.615, 4.671, 7.523], [-3.24, 0.004, 8.129], [-8.086, -2.806, 8.136], [-6.49, -0.001, 8.136], [-4.853, 2.794, 8.133], [-1.626, 2.794, 8.133], [-3.239, 0.002, 10.107], [-8.067, 2.799, 10.115], [-6.508, -0.006, 10.115], [-4.837, 2.786, 10.114], [-1.64, 2.785, 10.114], [-1.598, 4.673, 10.759], [-4.881, -0.936, 10.759], [-6.429, 1.854, 10.869], [-0.05, 1.854, 10.872], [-3.239, 1.847, 10.93], [-1.884, 3.306, 13.008], [-4.58, 3.305, 13.007], [-1.873, 0.529, 13.01], [-4.593, 0.529, 13.011], [-7.269, -2.296, 13.022], [-7.293, 0.51, 13.023], [-3.235, -0.903, 14.756], [-0.527, 4.706, 14.779], [-5.942, -0.904, 14.78], [-0.547, 1.903, 14.808], [-5.921, 1.903, 14.808], [-3.234, 1.905, 14.813], [-1.885, 0.493, 16.653], [-4.581, 0.493, 16.653], [-7.283, 0.502, 16.656], [-1.888, 3.319, 16.651], [-4.586, 3.319, 16.652], [-7.284, -2.303, 16.658], [-3.235, 1.911, 18.517], [-5.932, 1.911, 18.523], [-0.537, 4.714, 18.521], [-3.235, -0.896, 18.514], [-5.933, -0.896, 18.521], [-0.539, 1.91, 18.523], [-4.566, 3.314, 20.39], [-7.286, -2.293, 20.393], [-1.908, 0.508, 20.388], [-4.593, 0.506, 20.384], [-7.285, 0.506, 20.387], [-1.88, 3.312, 20.385]]}, "structure_relaxed_in_r2scan": {"lattice_angstrom": [[0.0, 5.61, 0.0], [-8.097, -2.805, 0.0], [2.398, 3.256, 36.799]], "species": ["Rh", "Rh", "Rh", "Rh", "Rh", "Rh", "Rh", "Rh", "Rh", "Rh", "Rh", "Rh", "O", "O", "O", "O", "O", "Zn", "Zn", "Zn", "Zn", "Zn", "O", "O", "O", "O", "O", "Zn", "Zn", "Zn", "Zn", "Zn", "O", "O", "O", "O", "O", "Zn", "Zn", "Zn", "Zn", "Zn", "O", "O", "O", "O", "O", "Zn", "Zn", "Zn", "Zn", "Zn", "O", "O", "O", "O", "O", "Zn", "Zn", "Zn", "Zn", "Zn", "O", "O", "O", "O", "O", "Zn", "Zn", "Zn", "Zn", "Zn", "O", "O", "O", "O", "O", "Zn", "Zn", "Zn", "Zn", "Zn", "O", "O", "O", "O", "O", "Zn", "Zn", "Zn", "Zn", "Zn", "O", "O", "O", "O", "O", "Zn", "Zn", "Zn", "Zn", "Zn", "Rh", "Rh", "Rh", "Rh", "Rh", "Rh", "Rh", "Rh", "Rh", "Rh", "Rh", "Rh", "Rh", "Rh", "Rh", "Rh", "Rh", "Rh", "Rh", "Rh", "Rh", "Rh", "Rh", "Rh", "Rh", "Rh", "Rh", "Rh", "Rh", "Rh"], "cartesian_positions_angstrom": [[-0.244, 1.47, -14.562], [-2.944, 1.469, -14.557], [-0.229, 4.24, -14.546], [-2.936, 4.242, -14.545], [-5.633, 1.45, -14.537], [-5.639, -1.354, -14.539], [-1.586, 0.055, -12.804], [-7.016, 2.859, -12.751], [-4.25, 0.05, -12.738], [-1.588, 2.851, -12.728], [-6.958, 0.053, -12.72], [-4.312, 2.852, -12.722], [-8.067, 2.806, -10.781], [-3.287, -0.002, -10.756], [-4.812, 2.798, -10.672], [-6.529, -0.012, -10.664], [-1.62, 2.785, -10.654], [-1.626, 4.677, -10.174], [-6.454, 1.859, -10.122], [-3.225, 1.828, -10.087], [-4.892, -0.95, -10.106], [-0.019, 1.824, -10.086], [-1.621, 4.684, -8.19], [-6.478, 1.872, -8.143], [-4.864, -0.934, -8.13], [-3.237, 1.865, -8.113], [-0.006, 1.864, -8.113], [-1.622, 2.822, -7.514], [-0.006, 5.6, -7.507], [-3.236, -0.009, -7.507], [-4.86, 2.804, -7.502], [-6.482, 0.003, -7.503], [-6.479, 0.001, -5.529], [-3.237, -0.002, -5.534], [-4.859, 2.805, -5.529], [-0.003, -0.003, -5.535], [-1.62, 2.811, -5.538], [-0.003, 1.87, -4.905], [-4.859, -0.934, -4.901], [-6.479, 1.871, -4.9], [-1.62, 4.675, -4.897], [-3.237, 1.87, -4.904], [0.0, 1.87, -2.929], [-4.858, -0.935, -2.929], [-6.478, 1.87, -2.929], [-1.619, 4.675, -2.929], [-3.239, 1.87, -2.929], [-6.478, 0.0, -2.296], [-3.239, 0.0, -2.296], [-4.858, 2.805, -2.296], [0.0, 0.0, -2.296], [-1.619, 2.805, -2.296], [-6.478, 0.0, -0.316], [-3.239, 0.0, -0.316], [-4.858, 2.805, -0.316], [0.0, 0.0, -0.316], [-1.619, 2.805, -0.316], [0.0, 1.87, 0.316], [-4.858, -0.935, 0.316], [-6.478, 1.87, 0.316], [-1.619, 4.675, 0.316], [-3.239, 1.87, 0.316], [0.0, 1.87, 2.296], [-4.858, -0.935, 2.296], [-6.478, 1.87, 2.296], [-1.619, 4.675, 2.296], [-3.239, 1.87, 2.296], [-6.478, 0.0, 2.929], [-3.239, 0.0, 2.929], [-4.858, 2.805, 2.929], [0.0, 0.0, 2.929], [-1.619, 2.805, 2.929], [-6.476, 0.0, 4.899], [-3.238, -0.002, 4.9], [-4.858, 2.808, 4.896], [0.0, 0.0, 4.898], [-1.618, 2.808, 4.896], [-0.0, 1.871, 5.535], [-4.859, -0.935, 5.544], [-6.476, 1.871, 5.535], [-1.617, 4.675, 5.544], [-3.238, 1.872, 5.527], [-3.237, 1.877, 7.492], [-6.468, 1.874, 7.503], [-0.006, 1.873, 7.502], [-4.862, -0.935, 7.515], [-1.611, 4.675, 7.515], [-3.237, 0.012, 8.129], [-8.082, -2.799, 8.146], [-6.489, 0.006, 8.144], [-4.849, 2.801, 8.155], [-1.625, 2.801, 8.153], [-3.234, 0.014, 10.088], [-8.064, 2.806, 10.11], [-6.502, 0.001, 10.106], [-4.834, 2.795, 10.126], [-1.635, 2.794, 10.123], [-1.602, 4.69, 10.764], [-4.868, -0.917, 10.764], [-6.436, 1.858, 10.876], [-0.034, 1.862, 10.874], [-3.235, 1.846, 10.939], [-1.885, 3.302, 13.001], [-4.584, 3.302, 12.999], [-1.884, 0.522, 13.014], [-4.596, 0.524, 13.016], [-7.278, -2.3, 13.026], [-7.292, 0.506, 13.03], [-3.236, -0.913, 14.763], [-0.537, 4.704, 14.788], [-5.935, -0.913, 14.787], [-0.543, 1.905, 14.814], [-5.931, 1.907, 14.814], [-3.237, 1.912, 14.817], [-1.89, 0.487, 16.664], [-4.581, 0.486, 16.66], [-7.284, 0.496, 16.664], [-1.892, 3.313, 16.664], [-4.586, 3.314, 16.669], [-7.287, -2.306, 16.668], [-3.236, 1.905, 18.527], [-5.937, 1.907, 18.523], [-0.542, 4.713, 18.526], [-3.237, -0.901, 18.532], [-5.932, -0.904, 18.529], [-0.536, 1.904, 18.527], [-4.58, 3.309, 20.408], [-7.285, -2.299, 20.407], [-1.891, 0.501, 20.405], [-4.585, 0.501, 20.389], [-7.285, 0.504, 20.372], [-1.888, 3.309, 20.391]]}}, {"contact_face": "(110)", "contact_strains_percent": [4.4, -0.6], "area_angstrom2": 63.6, "formula": "O63Rh60Zn63", "electron_barrier_eV": 0.33, "hole_barrier_eV": 2.17, "interface_energy_J_per_m2": 2.1, "rough_electron_barrier_at_the_opposite_face_eV": 0.48, "k_mesh": [6, 2, 1], "largest_force_eV_per_angstrom": 0.076, "relaxation_settled": true, "thickest_mixed_layer_angstrom": 0.0, "contact_atoms": 60, "contact_atoms_over_3.6_angstrom_from_the_semiconductors": 37, "structure_from_the_learned_potential": {"lattice_angstrom": [[0.0, 5.61, 0.0], [-11.336, -2.805, 0.0], [3.364, -1.071, 37.194]], "species": ["Rh", "Rh", "Rh", "Rh", "Rh", "Rh", "Rh", "Rh", "Rh", "Rh", "Rh", "Rh", "Rh", "Rh", "Rh", "Rh", "Rh", "Rh", "O", "O", "O", "O", "O", "O", "O", "Zn", "Zn", "Zn", "Zn", "Zn", "Zn", "Zn", "O", "O", "O", "O", "O", "O", "O", "Zn", "Zn", "Zn", "Zn", "Zn", "Zn", "Zn", "O", "O", "O", "O", "O", "O", "O", "Zn", "Zn", "Zn", "Zn", "Zn", "Zn", "Zn", "O", "O", "O", "O", "O", "O", "O", "Zn", "Zn", "Zn", "Zn", "Zn", "Zn", "Zn", "O", "O", "O", "O", "O", "O", "O", "Zn", "Zn", "Zn", "Zn", "Zn", "Zn", "Zn", "O", "O", "O", "O", "O", "O", "O", "Zn", "Zn", "Zn", "Zn", "Zn", "Zn", "Zn", "O", "O", "O", "O", "O", "O", "O", "Zn", "Zn", "Zn", "Zn", "Zn", "Zn", "Zn", "O", "O", "O", "O", "O", "O", "O", "Zn", "Zn", "Zn", "Zn", "Zn", "Zn", "Zn", "O", "O", "O", "O", "O", "O", "O", "Zn", "Zn", "Zn", "Zn", "Zn", "Zn", "Zn", "Rh", "Rh", "Rh", "Rh", "Rh", "Rh", "Rh", "Rh", "Rh", "Rh", "Rh", "Rh", "Rh", "Rh", "Rh", "Rh", "Rh", "Rh", "Rh", "Rh", "Rh", "Rh", "Rh", "Rh", "Rh", "Rh", "Rh", "Rh", "Rh", "Rh", "Rh", "Rh", "Rh", "Rh", "Rh", "Rh", "Rh", "Rh", "Rh", "Rh", "Rh", "Rh"], "cartesian_positions_angstrom": [[-10.787, 0.086, -15.196], [-7.013, 2.89, -15.194], [-3.233, 2.886, -15.164], [-7.004, 0.085, -15.204], [-10.797, 2.89, -15.203], [-3.232, 0.083, -15.19], [-8.904, -1.317, -13.875], [-8.898, 1.486, -13.873], [-5.121, 1.508, -13.857], [-1.345, 1.511, -13.857], [-5.116, 4.259, -13.843], [-1.351, 4.256, -13.841], [-10.821, 2.883, -12.635], [-6.979, 0.078, -12.635], [-3.232, 0.074, -12.624], [-7.07, 2.889, -12.612], [-10.729, 0.083, -12.614], [-3.235, 2.876, -12.506], [-4.701, 2.798, -10.784], [-1.776, 2.798, -10.777], [-7.975, 2.823, -10.706], [-9.835, 0.018, -10.703], [-11.31, 2.813, -10.626], [-6.5, 0.005, -10.626], [-3.236, 0.005, -10.574], [-1.59, 4.626, -10.157], [-4.881, -0.985, -10.159], [-9.614, 1.889, -10.172], [-8.196, -0.916, -10.172], [-6.324, 1.886, -10.119], [-0.152, 1.888, -10.119], [-3.24, 1.824, -9.905], [-9.69, 1.882, -8.19], [-8.122, -0.922, -8.19], [-4.868, -0.944, -8.164], [-1.608, 4.666, -8.163], [-6.449, 1.883, -8.158], [-0.028, 1.883, -8.157], [-3.239, 1.86, -7.991], [-6.495, -0.001, -7.546], [-11.318, 2.804, -7.546], [-9.732, 0.015, -7.538], [-8.083, 2.82, -7.538], [-3.239, -0.054, -7.491], [-1.605, 2.828, -7.454], [-4.875, 2.828, -7.453], [-9.716, 0.005, -5.557], [-6.486, 0.002, -5.561], [-8.098, 2.81, -5.558], [-3.239, -0.011, -5.519], [-4.868, 2.81, -5.495], [0.008, 0.002, -5.561], [-1.611, 2.81, -5.496], [0.014, 1.864, -4.905], [-8.1, -0.934, -4.913], [-9.714, 1.871, -4.913], [-4.872, -0.923, -4.898], [-6.493, 1.863, -4.905], [-1.607, 4.687, -4.898], [-3.239, 1.865, -4.905], [0.0, 1.87, -2.929], [-8.097, -0.935, -2.929], [-9.716, 1.87, -2.929], [-4.858, -0.935, -2.929], [-6.478, 1.87, -2.929], [-1.619, 4.675, -2.929], [-3.239, 1.87, -2.929], [-9.716, 0.0, -2.296], [-6.478, 0.0, -2.296], [-8.097, 2.805, -2.296], [-3.239, 0.0, -2.296], [-4.858, 2.805, -2.296], [0.0, 0.0, -2.296], [-1.619, 2.805, -2.296], [-9.716, 0.0, -0.316], [-6.478, 0.0, -0.316], [-8.097, 2.805, -0.316], [-3.239, 0.0, -0.316], [-4.858, 2.805, -0.316], [0.0, 0.0, -0.316], [-1.619, 2.805, -0.316], [0.0, 1.87, 0.316], [-8.097, -0.935, 0.316], [-9.716, 1.87, 0.316], [-4.858, -0.935, 0.316], [-6.478, 1.87, 0.316], [-1.619, 4.675, 0.316], [-3.239, 1.87, 0.316], [0.0, 1.87, 2.296], [-8.097, -0.935, 2.296], [-9.716, 1.87, 2.296], [-4.858, -0.935, 2.296], [-6.478, 1.87, 2.296], [-1.619, 4.675, 2.296], [-3.239, 1.87, 2.296], [-9.716, 0.0, 2.929], [-6.478, 0.0, 2.929], [-8.097, 2.805, 2.929], [-3.239, 0.0, 2.929], [-4.858, 2.805, 2.929], [0.0, 0.0, 2.929], [-1.619, 2.805, 2.929], [-9.721, 0.001, 4.908], [-6.477, -0.004, 4.912], [-8.101, 2.801, 4.916], [-3.235, -0.002, 4.92], [-4.856, 2.803, 4.91], [-0.002, -0.001, 4.922], [-1.618, 2.808, 4.908], [-0.004, 1.874, 5.524], [-8.104, -0.934, 5.515], [-9.719, 1.862, 5.536], [-4.858, -0.94, 5.525], [-6.475, 1.868, 5.517], [-1.619, 4.666, 5.544], [-3.233, 1.873, 5.519], [-3.225, 1.883, 7.506], [-8.112, -0.93, 7.502], [-0.006, 1.887, 7.512], [-6.467, 1.867, 7.505], [-4.864, -0.946, 7.517], [-9.714, 1.852, 7.532], [-1.621, 4.653, 7.543], [-11.334, -2.786, 8.086], [-3.247, 0.015, 8.084], [-8.086, 2.811, 8.086], [-6.492, -0.005, 8.099], [-4.848, 2.79, 8.125], [-9.724, -0.022, 8.16], [-1.618, 2.779, 8.187], [0.003, 0.042, 10.071], [-3.254, 0.03, 10.069], [-8.081, 2.81, 10.072], [-6.497, -0.021, 10.088], [-4.846, 2.766, 10.12], [-9.725, -0.046, 10.162], [-1.618, 2.757, 10.196], [-1.615, 4.682, 10.61], [-9.745, 1.864, 10.633], [-4.81, -0.96, 10.693], [-6.55, 1.829, 10.789], [-8.012, -0.99, 10.906], [-3.318, 1.806, 11.001], [-11.304, -1.001, 11.043], [-1.747, 3.183, 12.74], [-9.328, 0.383, 12.745], [-5.517, 3.198, 12.752], [-5.534, 0.407, 12.762], [-9.322, 3.229, 12.77], [-1.749, 0.434, 12.774], [-7.407, -1.001, 13.937], [-3.655, 1.799, 13.942], [-11.198, -1.005, 13.95], [-7.442, 1.812, 13.949], [-3.627, 4.621, 13.966], [-11.209, 1.817, 13.98], [-1.756, 3.211, 15.291], [-9.311, 0.409, 15.297], [-5.535, 3.219, 15.307], [-5.534, 0.414, 15.324], [-9.314, 3.221, 15.338], [-1.754, 0.416, 15.346], [-7.427, 1.813, 16.649], [-11.204, 1.807, 16.659], [-3.644, 4.614, 16.654], [-7.425, -0.988, 16.65], [-11.203, -0.984, 16.662], [-3.646, 1.82, 16.652], [-9.317, 3.22, 17.991], [-1.755, 0.416, 17.992], [-5.535, 0.412, 17.985], [-9.315, 0.408, 17.995], [-1.756, 3.212, 17.998], [-5.537, 3.216, 17.986], [-11.203, -0.988, 19.323], [-3.645, 1.816, 19.295], [-7.425, 1.814, 19.28], [-11.203, 1.813, 19.283], [-3.647, 4.618, 19.281], [-7.427, -0.99, 19.293], [-1.755, 3.223, 20.66], [-5.536, 3.218, 20.645], [-9.316, 3.211, 20.656], [-1.755, 0.406, 20.656], [-5.536, 0.414, 20.645], [-9.317, 0.418, 20.66]]}, "structure_relaxed_in_r2scan": {"lattice_angstrom": [[0.0, 5.61, 0.0], [-11.336, -2.805, 0.0], [3.365, -1.061, 37.208]], "species": ["Rh", "Rh", "Rh", "Rh", "Rh", "Rh", "Rh", "Rh", "Rh", "Rh", "Rh", "Rh", "Rh", "Rh", "Rh", "Rh", "Rh", "Rh", "O", "O", "O", "O", "O", "O", "O", "Zn", "Zn", "Zn", "Zn", "Zn", "Zn", "Zn", "O", "O", "O", "O", "O", "O", "O", "Zn", "Zn", "Zn", "Zn", "Zn", "Zn", "Zn", "O", "O", "O", "O", "O", "O", "O", "Zn", "Zn", "Zn", "Zn", "Zn", "Zn", "Zn", "O", "O", "O", "O", "O", "O", "O", "Zn", "Zn", "Zn", "Zn", "Zn", "Zn", "Zn", "O", "O", "O", "O", "O", "O", "O", "Zn", "Zn", "Zn", "Zn", "Zn", "Zn", "Zn", "O", "O", "O", "O", "O", "O", "O", "Zn", "Zn", "Zn", "Zn", "Zn", "Zn", "Zn", "O", "O", "O", "O", "O", "O", "O", "Zn", "Zn", "Zn", "Zn", "Zn", "Zn", "Zn", "O", "O", "O", "O", "O", "O", "O", "Zn", "Zn", "Zn", "Zn", "Zn", "Zn", "Zn", "O", "O", "O", "O", "O", "O", "O", "Zn", "Zn", "Zn", "Zn", "Zn", "Zn", "Zn", "Rh", "Rh", "Rh", "Rh", "Rh", "Rh", "Rh", "Rh", "Rh", "Rh", "Rh", "Rh", "Rh", "Rh", "Rh", "Rh", "Rh", "Rh", "Rh", "Rh", "Rh", "Rh", "Rh", "Rh", "Rh", "Rh", "Rh", "Rh", "Rh", "Rh", "Rh", "Rh", "Rh", "Rh", "Rh", "Rh", "Rh", "Rh", "Rh", "Rh", "Rh", "Rh"], "cartesian_positions_angstrom": [[-10.78, 0.072, -15.204], [-7.024, 2.876, -15.204], [-3.233, 2.874, -15.181], [-7.007, 0.071, -15.212], [-10.796, 2.878, -15.213], [-3.233, 0.075, -15.209], [-8.907, -1.328, -13.878], [-8.896, 1.476, -13.877], [-5.118, 1.487, -13.863], [-1.348, 1.484, -13.861], [-5.118, 4.271, -13.863], [-1.35, 4.269, -13.861], [-10.808, 2.866, -12.645], [-6.995, 0.058, -12.645], [-3.234, 0.066, -12.644], [-7.056, 2.874, -12.619], [-10.748, 0.064, -12.62], [-3.234, 2.871, -12.525], [-4.711, 2.813, -10.773], [-1.765, 2.813, -10.77], [-7.97, 2.827, -10.707], [-9.839, 0.022, -10.706], [-11.3, 2.813, -10.63], [-6.509, 0.009, -10.629], [-3.237, 0.005, -10.591], [-1.59, 4.636, -10.15], [-4.883, -0.975, -10.15], [-9.609, 1.888, -10.168], [-8.2, -0.917, -10.168], [-6.326, 1.888, -10.118], [-0.149, 1.888, -10.12], [-3.238, 1.832, -9.931], [-9.689, 1.884, -8.171], [-8.124, -0.921, -8.171], [-4.869, -0.938, -8.142], [-1.608, 4.672, -8.142], [-6.449, 1.884, -8.142], [-0.028, 1.884, -8.142], [-3.239, 1.864, -7.996], [-6.496, 0.003, -7.545], [-11.316, 2.808, -7.545], [-9.733, 0.017, -7.537], [-8.08, 2.822, -7.536], [-3.238, -0.043, -7.493], [-1.608, 2.828, -7.46], [-4.869, 2.828, -7.459], [-9.717, 0.006, -5.549], [-6.486, 0.003, -5.553], [-8.096, 2.81, -5.549], [-3.239, -0.01, -5.514], [-4.866, 2.81, -5.493], [0.008, 0.003, -5.553], [-1.611, 2.81, -5.493], [0.013, 1.865, -4.908], [-8.1, -0.932, -4.916], [-9.713, 1.873, -4.916], [-4.871, -0.923, -4.902], [-6.49, 1.865, -4.908], [-1.607, 4.687, -4.902], [-3.239, 1.866, -4.908], [0.0, 1.87, -2.929], [-8.097, -0.935, -2.929], [-9.716, 1.87, -2.929], [-4.858, -0.935, -2.929], [-6.478, 1.87, -2.929], [-1.619, 4.675, -2.929], [-3.239, 1.87, -2.929], [-9.716, 0.0, -2.296], [-6.478, 0.0, -2.296], [-8.097, 2.805, -2.296], [-3.239, 0.0, -2.296], [-4.858, 2.805, -2.296], [0.0, 0.0, -2.296], [-1.619, 2.805, -2.296], [-9.716, 0.0, -0.316], [-6.478, 0.0, -0.316], [-8.097, 2.805, -0.316], [-3.239, 0.0, -0.316], [-4.858, 2.805, -0.316], [0.0, 0.0, -0.316], [-1.619, 2.805, -0.316], [0.0, 1.87, 0.316], [-8.097, -0.935, 0.316], [-9.716, 1.87, 0.316], [-4.858, -0.935, 0.316], [-6.478, 1.87, 0.316], [-1.619, 4.675, 0.316], [-3.239, 1.87, 0.316], [0.0, 1.87, 2.296], [-8.097, -0.935, 2.296], [-9.716, 1.87, 2.296], [-4.858, -0.935, 2.296], [-6.478, 1.87, 2.296], [-1.619, 4.675, 2.296], [-3.239, 1.87, 2.296], [-9.716, 0.0, 2.929], [-6.478, 0.0, 2.929], [-8.097, 2.805, 2.929], [-3.239, 0.0, 2.929], [-4.858, 2.805, 2.929], [0.0, 0.0, 2.929], [-1.619, 2.805, 2.929], [-9.722, 0.001, 4.898], [-6.479, -0.004, 4.902], [-8.101, 2.801, 4.906], [-3.236, -0.002, 4.91], [-4.856, 2.803, 4.899], [-0.003, 0.0, 4.914], [-1.618, 2.808, 4.897], [-0.004, 1.878, 5.534], [-8.106, -0.933, 5.522], [-9.719, 1.862, 5.541], [-4.86, -0.94, 5.53], [-6.475, 1.869, 5.523], [-1.62, 4.665, 5.548], [-3.232, 1.876, 5.527], [-3.223, 1.887, 7.5], [-8.12, -0.927, 7.494], [-0.01, 1.892, 7.507], [-6.464, 1.868, 7.497], [-4.871, -0.947, 7.507], [-9.713, 1.85, 7.52], [-1.624, 4.649, 7.53], [-11.336, -2.785, 8.087], [-3.25, 0.016, 8.089], [-8.086, 2.813, 8.098], [-6.496, -0.004, 8.116], [-4.846, 2.79, 8.15], [-9.727, -0.022, 8.192], [-1.619, 2.78, 8.221], [0.001, 0.036, 10.046], [-3.259, 0.023, 10.05], [-8.077, 2.807, 10.06], [-6.509, -0.023, 10.084], [-4.837, 2.767, 10.126], [-9.736, -0.041, 10.179], [-1.618, 2.762, 10.217], [-1.616, 4.693, 10.608], [-9.744, 1.875, 10.638], [-4.818, -0.954, 10.699], [-6.548, 1.828, 10.798], [-8.013, -0.999, 10.926], [-3.325, 1.79, 11.024], [-11.306, -1.018, 11.065], [-1.749, 3.183, 12.738], [-9.33, 0.383, 12.746], [-5.527, 3.198, 12.757], [-5.532, 0.411, 12.764], [-9.331, 3.231, 12.776], [-1.752, 0.436, 12.777], [-7.402, -0.994, 13.962], [-3.662, 1.808, 13.967], [-11.198, -1.001, 13.979], [-7.453, 1.816, 13.974], [-3.626, 4.623, 13.987], [-11.214, 1.817, 13.994], [-1.759, 3.21, 15.306], [-9.32, 0.408, 15.314], [-5.534, 3.218, 15.327], [-5.54, 0.416, 15.342], [-9.312, 3.222, 15.359], [-1.758, 0.42, 15.363], [-7.431, 1.81, 16.651], [-11.206, 1.807, 16.656], [-3.644, 4.614, 16.653], [-7.424, -0.99, 16.651], [-11.204, -0.99, 16.664], [-3.648, 1.813, 16.655], [-9.316, 3.223, 17.989], [-1.76, 0.417, 17.991], [-5.537, 0.414, 17.978], [-9.315, 0.411, 17.989], [-1.758, 3.216, 17.993], [-5.537, 3.218, 17.98], [-11.205, -0.99, 19.342], [-3.643, 1.818, 19.324], [-7.422, 1.814, 19.302], [-11.205, 1.814, 19.299], [-3.652, 4.617, 19.3], [-7.432, -0.992, 19.321], [-1.755, 3.224, 20.652], [-5.538, 3.217, 20.634], [-9.317, 3.206, 20.645], [-1.758, 0.401, 20.645], [-5.537, 0.411, 20.634], [-9.318, 0.418, 20.651]]}}, {"contact_face": "(111)", "contact_strains_percent": [4.4, 4.4], "area_angstrom2": 27.3, "formula": "O27Rh28Zn27", "electron_barrier_eV": 0.84, "hole_barrier_eV": 1.66, "interface_energy_J_per_m2": 1.9, "rough_electron_barrier_at_the_opposite_face_eV": 0.14, "k_mesh": [6, 6, 1], "largest_force_eV_per_angstrom": 0.051, "relaxation_settled": true, "thickest_mixed_layer_angstrom": 0.0, "contact_atoms": 28, "contact_atoms_over_3.6_angstrom_from_the_semiconductors": 20, "structure_from_the_learned_potential": {"lattice_angstrom": [[0.0, 5.61, 0.0], [-4.858, -2.805, 0.0], [0.006, -1.85, 38.622]], "species": ["Rh", "Rh", "Rh", "Rh", "Rh", "Rh", "Rh", "Rh", "O", "O", "O", "Zn", "Zn", "Zn", "O", "O", "O", "Zn", "Zn", "Zn", "O", "O", "O", "Zn", "Zn", "Zn", "O", "O", "O", "Zn", "Zn", "Zn", "O", "O", "O", "Zn", "Zn", "Zn", "O", "O", "O", "Zn", "Zn", "Zn", "O", "O", "O", "Zn", "Zn", "Zn", "O", "O", "O", "Zn", "Zn", "Zn", "O", "O", "O", "Zn", "Zn", "Zn", "Rh", "Rh", "Rh", "Rh", "Rh", "Rh", "Rh", "Rh", "Rh", "Rh", "Rh", "Rh", "Rh", "Rh", "Rh", "Rh", "Rh", "Rh", "Rh", "Rh"], "cartesian_positions_angstrom": [[-2.497, 2.275, -14.828], [-0.017, 1.033, -14.829], [-4.853, 0.937, -14.821], [-2.33, -0.494, -14.827], [-3.235, 3.743, -12.821], [-0.926, 2.401, -12.734], [-3.225, 0.805, -12.735], [-0.695, 5.22, -12.734], [-1.557, 2.778, -10.705], [-3.243, 0.065, -10.705], [-0.049, 5.57, -10.703], [-4.805, -0.972, -10.117], [-1.672, 4.647, -10.115], [-3.23, 1.929, -10.114], [-1.631, 4.67, -8.15], [-3.237, 1.884, -8.149], [-4.846, -0.942, -8.151], [-3.24, 0.011, -7.507], [-0.009, 5.604, -7.508], [-1.609, 2.8, -7.507], [-3.239, 0.004, -5.537], [-0.002, 0.0, -5.537], [-1.617, 2.805, -5.537], [0.001, 1.869, -4.902], [-1.621, 4.674, -4.902], [-3.239, 1.872, -4.902], [0.0, 1.87, -2.929], [-1.619, 4.675, -2.929], [-3.239, 1.87, -2.929], [-3.239, 0.0, -2.296], [0.0, 0.0, -2.296], [-1.619, 2.805, -2.296], [-3.239, 0.0, -0.316], [0.0, 0.0, -0.316], [-1.619, 2.805, -0.316], [0.0, 1.87, 0.316], [-1.619, 4.675, 0.316], [-3.239, 1.87, 0.316], [0.0, 1.87, 2.296], [-1.619, 4.675, 2.296], [-3.239, 1.87, 2.296], [-3.239, 0.0, 2.929], [0.0, 0.0, 2.929], [-1.619, 2.805, 2.929], [-3.24, 0.006, 4.909], [0.004, -0.0, 4.909], [-1.623, 2.804, 4.909], [-0.001, 1.871, 5.523], [-1.62, 4.675, 5.52], [-3.24, 1.871, 5.545], [-1.619, -0.933, 7.502], [-0.0, 1.872, 7.506], [-3.239, 1.872, 7.535], [-3.238, -0.013, 8.128], [-1.608, 2.816, 8.13], [-0.015, 0.008, 8.129], [-3.236, -0.021, 10.112], [-1.602, 2.822, 10.114], [-0.022, 0.011, 10.113], [-3.24, 1.87, 10.668], [-0.001, 1.871, 10.862], [-1.621, -0.932, 10.891], [-3.254, -0.928, 13.102], [-0.785, 3.278, 13.102], [-0.806, 0.504, 13.103], [-3.233, 1.89, 13.19], [-4.043, -2.302, 15.22], [-4.057, 0.482, 15.219], [-1.602, 1.881, 15.219], [-1.615, -0.917, 15.213], [-2.421, 0.489, 17.344], [-4.853, -0.913, 17.354], [-2.425, 3.294, 17.344], [-4.854, 1.89, 17.344], [-3.232, -0.908, 19.498], [-0.798, 0.486, 19.498], [-3.231, 1.891, 19.498], [-0.807, 3.291, 19.498], [-4.045, -2.314, 21.65], [-1.611, -0.913, 21.649], [-4.039, 0.484, 21.651], [-1.607, 1.895, 21.651]]}, "structure_relaxed_in_r2scan": {"lattice_angstrom": [[0.0, 5.61, 0.0], [-4.858, -2.805, 0.0], [-0.002, -1.86, 38.653]], "species": ["Rh", "Rh", "Rh", "Rh", "Rh", "Rh", "Rh", "Rh", "O", "O", "O", "Zn", "Zn", "Zn", "O", "O", "O", "Zn", "Zn", "Zn", "O", "O", "O", "Zn", "Zn", "Zn", "O", "O", "O", "Zn", "Zn", "Zn", "O", "O", "O", "Zn", "Zn", "Zn", "O", "O", "O", "Zn", "Zn", "Zn", "O", "O", "O", "Zn", "Zn", "Zn", "O", "O", "O", "Zn", "Zn", "Zn", "O", "O", "O", "Zn", "Zn", "Zn", "Rh", "Rh", "Rh", "Rh", "Rh", "Rh", "Rh", "Rh", "Rh", "Rh", "Rh", "Rh", "Rh", "Rh", "Rh", "Rh", "Rh", "Rh", "Rh", "Rh"], "cartesian_positions_angstrom": [[-2.472, 2.29, -14.847], [-0.01, 0.991, -14.85], [-4.867, 0.934, -14.833], [-2.372, -0.492, -14.849], [-3.235, 3.738, -12.829], [-0.929, 2.409, -12.748], [-3.233, 0.8, -12.752], [-0.691, 5.219, -12.749], [-1.572, 2.782, -10.706], [-3.24, 0.049, -10.71], [-0.038, 5.582, -10.709], [-4.822, -0.958, -10.113], [-1.654, 4.658, -10.114], [-3.234, 1.909, -10.113], [-1.628, 4.67, -8.137], [-3.238, 1.88, -8.137], [-4.848, -0.94, -8.136], [-3.238, 0.009, -7.507], [-0.007, 5.605, -7.508], [-1.611, 2.801, -7.508], [-3.239, 0.002, -5.533], [-0.002, -0.001, -5.533], [-1.617, 2.804, -5.533], [0.002, 1.869, -4.903], [-1.621, 4.674, -4.903], [-3.238, 1.872, -4.903], [0.0, 1.87, -2.929], [-1.619, 4.675, -2.929], [-3.239, 1.87, -2.929], [-3.239, 0.0, -2.296], [0.0, 0.0, -2.296], [-1.619, 2.805, -2.296], [-3.239, 0.0, -0.316], [0.0, 0.0, -0.316], [-1.619, 2.805, -0.316], [0.0, 1.87, 0.316], [-1.619, 4.675, 0.316], [-3.239, 1.87, 0.316], [0.0, 1.87, 2.296], [-1.619, 4.675, 2.296], [-3.239, 1.87, 2.296], [-3.239, 0.0, 2.929], [0.0, 0.0, 2.929], [-1.619, 2.805, 2.929], [-3.239, 0.007, 4.899], [0.005, -0.001, 4.899], [-1.625, 2.803, 4.899], [-0.0, 1.871, 5.522], [-1.62, 4.676, 5.521], [-3.239, 1.871, 5.554], [-1.62, -0.932, 7.488], [-0.001, 1.873, 7.49], [-3.24, 1.872, 7.532], [-3.239, -0.018, 8.137], [-1.603, 2.818, 8.137], [-0.019, 0.012, 8.137], [-3.239, -0.027, 10.106], [-1.596, 2.825, 10.105], [-0.027, 0.019, 10.106], [-3.241, 1.873, 10.64], [-0.002, 1.876, 10.887], [-1.619, -0.931, 10.893], [-3.238, -0.912, 13.114], [-0.79, 3.293, 13.116], [-0.804, 0.494, 13.113], [-3.228, 1.899, 13.183], [-4.043, -2.295, 15.235], [-4.054, 0.484, 15.236], [-1.6, 1.88, 15.235], [-1.617, -0.92, 15.23], [-2.418, 0.491, 17.358], [-4.854, -0.911, 17.366], [-2.429, 3.295, 17.359], [-4.849, 1.889, 17.355], [-3.238, -0.908, 19.516], [-0.796, 0.492, 19.515], [-3.233, 1.889, 19.513], [-0.802, 3.294, 19.514], [-4.044, -2.324, 21.667], [-1.62, -0.916, 21.669], [-4.044, 0.487, 21.665], [-1.607, 1.895, 21.661]]}}], "notes_on_the_results": {"notes": ["at electron barriers under 0.37 eV the Fermi level is inside r²SCAN's own conduction band, whose electrons may hold the barrier up"]}, "run_times": ["structure search with the learned potential PET-MAD, 4 runs (82 to 186 atoms): 392 to 993 s each on 16 vCPUs (AMD EPYC).", "r²SCAN relaxation in our DFT code, 3 runs (82 to 186 atoms): 96 to 325 s each on 16 vCPUs (AMD EPYC, Intel Xeon).", "r²SCAN single point in our DFT code (132 atoms): 726 s on 16 vCPUs (AMD EPYC).", "r²SCAN single point in our DFT code, 2 runs (82 to 186 atoms): 174 to 242 s each on 16 vCPUs (AMD EPYC, Intel Xeon)."]}